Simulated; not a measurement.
{"formula": "MgMnGe2O6", "space_group": "C2/c", "property": "relaxed structure and formation energy", "method": {"name": "r²SCAN+U (U = 1.7 eV on Mn)", "program": "dft", "known_error": "On oxides and halides with a U in our tests, it missed measured formation enthalpies by 0.03 eV per atom and volumes by 1% on average. Its competing phases and elements may have used any of our builds. Put on one zero, their energies agreed within 0.13 meV per atom in nine of ten, but about one magnetic run in fifty ended in another state."}, "notes": ["A learned potential took the relaxation's first steps, and DFT finished it. No distortion of lower symmetry was looked for, except any that an order of spins or orbitals brings, so the crystal may be unstable against one.", "The hull is built from a list of measured and predicted phases of these elements, in the same method. Most of those were relaxed by a learned potential and then loosely by DFT, which in a few left the potential's cell as it was.", "The energies of the metals with a U, and of O₂, F₂ and Cl₂, each have a shift that is fitted to measured formation enthalpies.", "A label such as O1 counts that element's sites, in the structure's order.", "The formation energy is relative to hcp Mg, Mn's fitted energy, diamond Ge and O₂'s fitted energy.", "Its gap is called direct or indirect in the zone of the magnetic cell, which is twice as large as the crystal's primitive cell and folds its bands.", "In our tests on oxides of divalent Mn or Ni, the gap in r²SCAN with a U was mostly too narrow, by up to 1.8 eV.", "r²SCAN+U can choose the wrong magnetic order, or give one to a crystal that really has none."], "structure": {"cell": {"a": 9.798, "b": 9.049, "c": 5.253, "beta": 102.38}, "sites": [["Mg", "4e", 0, 0.0927, 0.25], ["Mn", "4e", 0, 0.7244, 0.25], ["Ge", "8f", 0.2037, 0.4061, 0.2868], ["O", "8f", 0.1146, 0.0865, 0.6299], ["O", "8f", 0.1216, 0.2536, 0.1312], ["O", "8f", 0.1415, 0.4382, 0.5805]], "relaxed_in": "r²SCAN+U (U = 1.7 eV on Mn)", "before_relaxation": {"source": "a guess, made by putting other elements into another crystal's structure, and relaxing or resizing it with learned potentials", "space_group": "C2/c", "cell": {"a": 9.809, "b": 9.061, "c": 5.246, "beta": 102.8}, "sites": [["Mg", "4e", 0, 0.0929, 0.25], ["Mn", "4e", 0, 0.7262, 0.25], ["Ge", "8f", 0.2031, 0.4062, 0.2867], ["O", "8f", 0.1146, 0.0866, 0.6304], ["O", "8f", 0.1215, 0.2529, 0.1308], ["O", "8f", 0.1409, 0.4376, 0.5805]]}}, "values": {"formation_energy_eV_per_atom": -2.223, "energy_above_hull_meV_per_atom": 0, "band_gap_eV": 2.07, "gap_is_direct": false, "least_direct_gap_eV": 2.13, "density_g_per_cm3": 4.68, "volume_Å3_per_atom": 11.37, "magnetic_order": "antiferromagnetic", "kind_of_order_is_decided_in_this_method": true, "net_moment_μB_per_formula_unit": 0.0, "dimensions_of_bonding": 3, "is_polar": false, "nearest_neighbours_Å": {"Ge–O": 1.71, "Mg–O": 2.06, "Mn–O": 2.11}, "neighbours": {"Mg": "6 O (2 at 2.06, 2 at 2.07 and 2 at 2.14 Å) [MgO₆ octahedron, angles 82 to 95°]", "Mn": "6 O (2 at 2.11, 2 at 2.21 and 2 at 2.33 Å) [MnO₆ octahedron, uneven bonds, angles 79 to 102°]", "Ge": "4 O (1 at 1.71, 1 at 1.74 and 2 at 1.80 Å) [GeO₄ tetrahedron, angles 105 to 120°]", "O1": "1 Ge at 1.74 Å, 2 Mg at 2.07 and 2.14 Å and 1 Mn at 2.21 Å", "O2": "1 Ge at 1.71 Å, 1 Mg at 2.06 Å and 1 Mn at 2.11 Å", "O3": "2 Ge at 1.80 Å (121° apart) and 1 Mn at 2.33 Å"}, "shortest_distances_of_other_pairs_Å": {"Mg–Mn": 3.1, "Mg–Mg": 3.12, "Ge–Ge": 3.13, "Mn–Ge": 3.3, "Mg–Ge": 3.36}, "lowest_mixture_of_other_formulas": [{"formula": "MgGeO3", "space_group": "C2/c", "share_of_atoms": 0.5, "formation_energy_eV_per_atom": -2.44, "structure_is_from": "the Materials Project"}, {"formula": "MnGeO3", "space_group": "R-3", "share_of_atoms": 0.5, "formation_energy_eV_per_atom": -1.996, "structure_is_from": "the Materials Project"}], "energy_above_that_mixture_meV_per_atom": -5}, "notes_on_the_results": {"notes": ["Through its 6 O, Mg shares edges with 2 Mg and 3 Mn, and corners with 6 Ge. Through its 6 O, Mn shares edges with 3 Mg, and corners with 8 Ge. Through its 4 O, Ge shares corners with 3 Mg, 4 Mn and 2 Ge (Ge–O–Ge 121°).", "Another structure of this formula, one from the Materials Project in space group C2/c too but with its atoms arranged differently, lies 16 meV per atom above the crystal.", "The relaxed crystal is itself among the listed phases, one built by analogy with a form of CaMgGe₂O₆.", "Occupations of the d shells' natural orbitals, out of 1 for each spin, with U = 1.7 eV on Mn: Mn, majority 1.00 × 3, 0.99, 0.98 and minority 0.10, 0.07, 0.03, 0.02 × 2."]}, "run_times": {"relaxation_and_ground_state": ["The learned potential PET-OMat, first guess at the structure, which DFT may not use (20 atoms): 9 s on 4 vCPUs (AMD EPYC).", "r²SCAN+U single point, 6 runs (20 atoms, spin-polarised): from 11 s (32 k-points, light settings) to 18 s (48 k-points) on 4 vCPUs (AMD EPYC), summing to 84 s.", "r²SCAN+U single point, 10 runs (spin-polarised): from 9 s (40 atoms, 16 k-points, light settings) to 33 s (40 atoms, 90 k-points) on 16 vCPUs (AMD EPYC), summing to 2.2 min.", "r²SCAN+U relaxation (20 atoms, 48 k-points, spin-polarised, 6 steps): 15 s on 16 vCPUs (AMD EPYC).", "r²SCAN+U single point with band energies, 2 runs (40 atoms, 90 k-points, spin-polarised): 36 s (bands at 15 k-points) and 68 s (bands at 107 k-points) on 16 vCPUs (AMD EPYC).", "Together these used 74 vCPU-minutes."]}}